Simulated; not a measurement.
{"formula": "Bi10O12(SeO4)3", "space_group": "C2", "property": "point defect", "of": {"defect": "C on O's site", "site": ["O", "4c", 0.1686, 0.7366, 0.9735]}, "method": {"name": "DD-RSH-CAM supercell at one k-point, with the atoms held where r²SCAN left them after a search in PBEsol, and corrected for its size", "program": "VASP 6.6.1, with our DFT code for the band gap and the permittivities, and pydefect 0.10.1 for the correction", "known_error": "Four deep acceptors' levels were 0.4 to 1.2 eV deeper than measured."}, "notes": ["Charges from +2 to −2 were calculated, in a supercell of 74 atoms whose images lie 10.2 Å apart. There, at one mean-value k-point, away from Γ, VASP relaxed 18 defect structures with PBEsol, and then, with r²SCAN, the best at each charge that the defect held. A relaxation stops, often at its first step in the second functional, once it is predicted to gain under 4 meV more in the first or 8 meV in the second, and that gain is counted. One that runs out of steps may have up to 50 meV left. The size correction (after Kumagai and Oba) uses a static permittivity of 20 to 44 by axis. Of three sites it is on the one that is lowest at a charge of −2, by 0.25 and 0.94 eV in PBEsol. Its other charges were started only there, and on another site its levels may differ. Of the 13 sites that O has, only three were calculated.", "VASP then ran DD-RSH-CAM on four of the defect's structures and on the perfect cell, with the atoms held. Those are the states that were stable in r²SCAN or might become so, and the hybrid hasn't tested any other charge. The valence-band top is the perfect cell's highest level, moved by r²SCAN's step from its k-point to the true top, and the gap of 4.8 eV is DD-RSH-CAM's by our DFT code. These values leave out spin–orbit coupling, which narrows the ground state's gap by 0.28 eV. DD-RSH-CAM's share of exact exchange falls from 100% at short range to 21% at long range, which is the inverse of the crystal's electronic permittivity, and is half way between at 0.4 Å.", "In our tests on nine oxides of Zn, Cd or main-group metals, DD-RSH-CAM's gap was always wider than the measured one, by 0.7 eV on average. So this gap may be too wide, and levels may lie nearer one edge or both than is given.", "The remaining notes are on the crystal's structure and ground state.", "With spin–orbit coupling a gap in r²SCAN is usually too narrow, so it needn't be nearer the real one than the gap without."], "caution": "Some of these results are doubtful; see the notes after them.", "values": {"host_band_gap_eV": 4.82, "stable_charges": null, "transition_levels": [{"charges": "+2/+1", "above_valence_band_eV": null, "below_conduction_band_eV": null}, {"charges": "+1/0", "above_valence_band_eV": null, "below_conduction_band_eV": null}, {"charges": "0/-2", "above_valence_band_eV": null, "below_conduction_band_eV": null}]}, "structure": {"cell": {"a": 23.791, "b": 5.706, "c": 8.502, "beta": 97}, "sites": [["Bi", "4c", 0.0347, 0, 0.3156], ["Bi", "4c", 0.077, 0.4985, 0.5877], ["Bi", "4c", 0.1463, 0.4959, 0.2398], ["Bi", "4c", 0.1933, 0.9236, 0.5443], ["Bi", "4c", 0.2412, 0.4961, 0.8152], ["Se", "2a", 0, 0.4875, 0], ["Se", "4c", 0.1304, 0.9728, 0.9177], ["O", "2b", 0, 0.2064, 0.5], ["O", "2b", 0, 0.7231, 0.5], ["O", "4c", 0.0201, 0.3278, 0.8553], ["O", "4c", 0.0526, 0.6543, 0.079], ["O", "4c", 0.0798, 0.9031, 0.7759], ["O", "4c", 0.1007, 0.274, 0.3942], ["O", "4c", 0.1077, 0.7578, 0.4154], ["O", "4c", 0.1127, 0.0972, 0.0794], ["O", "4c", 0.1686, 0.7366, 0.9735], ["O", "4c", 0.1739, 0.1518, 0.8371], ["O", "4c", 0.1771, 0.5726, 0.6336], ["O", "4c", 0.2207, 0.7593, 0.3395], ["O", "4c", 0.2235, 0.2758, 0.3129]], "relaxed_in": "r²SCAN", "starting_structure": "a guess, made by putting other elements into another crystal's structure, and relaxing or resizing it with learned potentials"}, "ground_state": {"method": "r²SCAN", "program": "our DFT code", "energy_above_hull_meV_per_atom": 0, "magnetic_order": "none"}, "notes_on_the_results": {"notes": ["The study in r²SCAN has these doubts. At a charge of −2, but for the move of the conduction-band bottom to HSE06's, electrons are bound hardly more deeply than in the perfect crystal, if at all, and may lie on the host. So that charge isn't counted. Whether a charge more positive than −1 is stable isn't known, since that turns on an energy that this method can't give. Whether a charge more negative than −1 is stable isn't known, since that turns on an energy that this method can't give. The hybrid ran only on its structures, so a level beside a charge of −2 isn't settled here either.", "As the Fermi level rises through the gap, the defect's charge seems to go from +2 to +1, then 0, then −2. (+2/+1) isn't settled, and came out 2.45 eV above the valence-band top and 2.37 eV below the conduction-band bottom. (+1/0) isn't settled, and came out 2.69 eV above the valence-band top and 2.13 eV below the conduction-band bottom. (0/−2) isn't settled: at a charge of −1, the search for a trapped hole found only one that has at most a quarter of its orbital on any one atom, and whose depth this method can't give. Such a carrier can still be a small polaron that one atom shares with its neighbours. By r²SCAN or r²SCAN+rVV10, with the self-interaction taken out, most that we examined had over two thirds of their orbital on seven atoms. Whatever that state's energy, the charges 0 and −2 cross 3.58 eV above the valence-band top and 1.23 eV below the conduction-band bottom. The charge of 0 may not be stable at all, since the state at a charge of −1 may lie lower.", "Counting from the valence-band top, the study from r²SCAN's energies, in HSE06's gap of 3.9 eV, has (+2/+1) at 1.53 eV; (+1/0) at 1.94 eV; (0/−2) unsettled at 2.80 eV. That puts (+2/+1) 2.38 eV and (+1/0) 1.97 eV below HSE06's conduction-band bottom. Not all of that study's levels are settled.", "At a charge of −2, it has 1 O at 1.37 Å and 1 Se at 1.85 Å, where O had 1 Se at 1.66 Å, and lies 1.2 Å off the site, and 3 O atoms have moved 1.4 to 1.9 Å off their sites. At a charge of 0, it has 1 O at 1.21 Å, where O had 1 Se at 1.66 Å (of which 1 Se is now 2.19 Å away), and lies 1.1 Å off the site, and 3 O atoms have moved 1.2 to 1.5 Å off their sites. At a charge of +1, with one unpaired electron and 35% of the atoms' spin on one Se, it has 1 O at 1.18 Å, where O had 1 Se at 1.66 Å (of which 1 Se is now 2.34 Å away), and lies 0.8 Å off the site, and 2 O atoms have moved 1.4 to 1.8 Å off their sites. At a charge of +2, it has 1 O at 1.16 Å, where O had 1 Se at 1.66 Å (of which 1 Se is now 2.95 Å away), and lies 2.0 Å off the site, and one Se atom has moved 1.0 Å off its site.", "At a charge of +2, DD-RSH-CAM leaves a force of 2.9 eV/Å, net of any in the perfect cell, on an atom, so that state might gain up to some tenths of an eV by relaxing.", "At a charge of +2 it has moved so far that it is really an interstitial beside a vacancy. Only the nearest neighbours are listed, so longer bonds may be left out.", "The remaining notes are on the crystal's structure and ground state.", "The ground state's band edges weren't searched for again with spin–orbit coupling, so its gap with that may be too wide.", "Without spin–orbit coupling, a wide gap in r²SCAN of an oxide of Bi is typically within about 10% of the measured edge of absorption."]}, "run_times": {"this_property": ["Our DFT code, r²SCAN DFPT permittivity and Born charges with their ground state (37 atoms, 25 k-points, further k-points of its own for the field's response): 78 s on 16 vCPUs (Intel Xeon).", "Our DFT code, RPA@r²SCAN dielectric matrix at one q-point with its ground state (37 atoms, 3 k-points, 2,390 empty bands, 100 eV screening cutoff): 7.1 min on 16 vCPUs (Intel Xeon).", "Our DFT code, DD-RSH-CAM single point (37 atoms, 15 k-points): 5.3 min on 16 vCPUs (Intel Xeon).", "Our DFT code, DD-RSH-CAM's screened stand-in single point with band energies (37 atoms, 15 k-points, bands at 6 k-points): 13 min on 16 vCPUs (Intel Xeon).", "Our DFT code, r²SCAN single point, 2 runs (37 atoms): 15 s (25 k-points) and 37 s (80 k-points) on 16 vCPUs (AMD EPYC).", "Our DFT code, HSE06 single point with band energies (37 atoms, 15 k-points, bands at 6 k-points): 19 min on 16 vCPUs (Intel Xeon).", "Our DFT code, r²SCAN single point with band energies (37 atoms, 36 k-points, bands at 4 k-points): 30 s on 16 vCPUs (Intel Xeon).", "Our DFT code, r²SCAN DFPT Γ-point phonons, permittivity and Born charges with their ground state (37 atoms, 25 k-points, further k-points of its own for the field's response): 4.6 min on 16 vCPUs (AMD EPYC).", "Our DFT code, r²SCAN DFPT Γ-point phonons with their ground state (37 atoms, 80 k-points): 14 min on 16 vCPUs (AMD EPYC).", "pydefect, finite-size charge corrections, 26 runs: 2 to 3 s each on 4 vCPUs (Intel Xeon), summing to 61 s.", "Its runs, timed or not, include those on the perfect crystal, and the semilocal search for the defect's structures."]}}